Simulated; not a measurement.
{"formula": "KLiFeCl4", "space_group": "P2_1", "property": "magnetic ordering temperature, exchange couplings and magnons", "method": {"name": "r²SCAN+U+rVV10 (U = 2.5 eV on Fe) fit to collinear orders' energies, with a classical Monte Carlo", "program": "The DFT code and UppASD 6.0.2", "known_error": "On oxides and fluorides with a U it was mostly too low, and came within a quarter of the measured ordering temperature for 7 of 9 in our first test but only 1 of 11 in a second, where it gave 0.1 to 2 times the measured one, and it was far too high for a ferromagnetic iodide."}, "notes": ["These values belong to the calculated collinear order, which may well not be the real one, and another order would have others.", "The couplings are from the energies of collinear orders, with the relaxed crystal held. 17 runs were made, in cells of up to 28 atoms. The k-meshes have 18 to 36 points.", "The magnons are from linear spin-wave theory without anisotropy.", "The Curie–Weiss temperature is much rougher than an ordering temperature, and can have the wrong sign where couplings compete.", "A coupling's neighbours are the number of such pairs that an atom of its first site has, on average.", "With the same couplings, quantum spins S would have mean-field and Curie–Weiss temperatures (S + 1)/S times as large as these classical ones.", "With a U the couplings and magnons may still be too strong. Classical spins order too low, which can hide that in the temperature.", "The remaining notes are on the crystal's structure and ground state.", "In our tests on five chlorides and bromides, the gap in r²SCAN with a U was up to 1.5 eV too narrow.", "r²SCAN+U+rVV10 can choose the wrong magnetic order, or give one to a crystal that really has none.", "With a U, an order of the d orbitals can distort a crystal far more than it really does."], "values": {"neel_temperature_K": 36, "mean_field_temperature_K": 70, "curie_weiss_temperature_K": -75, "model_keeps_the_order": true, "magnon_bandwidth_meV": 9.2, "fastest_magnon_speed_km_per_s": 4.1, "slowest_magnon_speed_km_per_s": 1.2, "mean_spins_with_what_they_induce_μB": {"Fe": 4.0}, "chief_couplings": [{"pair": "Fe–Fe", "distance_Å": 4.62, "neighbours": 2, "spins": "opposed", "J_meV": -4.11}, {"pair": "Fe–Fe", "distance_Å": 4.76, "neighbours": 2, "spins": "opposed", "J_meV": -5.18}, {"pair": "Fe–Fe", "distance_Å": 6.05, "neighbours": 2, "spins": "parallel", "J_meV": -0.02}, {"pair": "Fe–Fe", "distance_Å": 6.18, "neighbours": 2, "spins": "parallel", "J_meV": -0.1}, {"pair": "Fe–Fe", "distance_Å": 7.45, "neighbours": 2, "spins": "opposed", "J_meV": -0.09}, {"pair": "Fe–Fe", "distance_Å": 8.65, "neighbours": 2, "spins": "parallel", "J_meV": -0.22}]}, "structure": {"cell": {"a": 6.053, "b": 6.176, "c": 8.775, "beta": 103.57}, "sites": [["K", "2a", 0.2078, 0, 0.445], ["Li", "2a", 0.2086, 0.8681, 0.8837], ["Fe", "2a", 0.2949, 0.3617, 0.1061], ["Cl", "2a", 0.0208, 0.0271, 0.0881], ["Cl", "2a", 0.1185, 0.494, 0.3198], ["Cl", "2a", 0.4131, 0.6859, 0.7062], ["Cl", "2a", 0.4599, 0.1871, 0.8916]], "relaxed_in": "r²SCAN+U+rVV10 (U = 2.5 eV on Fe)", "starting_structure": "a calculated one from the Alexandria database"}, "ground_state": {"method": "r²SCAN+U+rVV10", "program": "dft", "energy_above_hull_meV_per_atom": 67, "magnetic_order": "antiferromagnetic"}, "notes_on_the_results": {"notes": ["They are fitted to E = −Σ J e·e over pairs of unit vectors, so a positive J favours parallel spins. There are 7 couplings, out to 8.8 Å, which take in those of longer bonds. Of the couplings, 1 is too small to tell from none, and taken as none. The fit has no separate term for one bond within that reach, at 8.65 Å, so its coupling is either missing or taken in by others. The fit misses the energies by 0.01 meV per spin, where those energies span 19 meV per spin.", "All of one atom's couplings add up to: Fe +18.1 meV. In such a sum each counts as positive where it favours this order. In the model, parallel spins lie 19 meV per spin above this order, with the structure held.", "In the model this order is stable against every small turn, so no spiral, canting or other order lies lower.", "The remaining notes are on the crystal's structure and ground state.", "The crystal's relaxation began in space group P2_1/m with 14 atoms in the primitive cell, and didn't keep that symmetry."]}, "run_times": {"this_property": ["r²SCAN+U+rVV10 single point, 16 runs (spin-polarised): from 15 s (28 atoms, 18 k-points) to 1.8 min (28 atoms, 20 k-points) on 16 vCPUs, summing to 8.5 min.", "r²SCAN+U+rVV10 single point (14 atoms, 36 k-points, spin-polarised): 21 s on 4 vCPUs (AMD EPYC).", "UppASD, classical Heisenberg Monte Carlo temperature scan with the model's ground state and spin waves (2 spins and 12 couplings per cell, supercells of some thousands of spins): 29 s on 16 vCPUs (AMD EPYC).", "Together these used 2.4 vCPU-hours."]}}